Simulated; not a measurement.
{"formula": "Rb2POF5", "space_group": "I4mm", "property": "spin–orbit splittings at the band edges", "method": {"name": "r²SCAN with spin–orbit coupling", "program": "dft", "known_error": "In our tests on 11 semiconductors with no atom heavier than tellurium, r²SCAN's split-off energies were typically 5% under the measured ones (in Carrier and Wei, arXiv:cond-mat/0403409), while its gaps are usually too narrow, and its spin splittings have had only one test against measurement (Sakano et al., arXiv:1205.3005)."}, "notes": ["The bands, and so the gap, were made self-consistent with spin–orbit coupling, with no atom moved.", "The remaining notes are on the crystal's structure and ground state.", "The gap of a halide in r²SCAN is typically 25 to 35% too narrow, by our tests."], "structure": {"cell": {"a": 5.787, "c": 8.919}, "sites": [["Rb", "4b", 0, 0.5, 0], ["P", "2a", 0, 0, 0.2352], ["O", "2a", 0, 0, 0.0647], ["F", "2a", 0, 0, 0.4293], ["F", "8c", 0.2036, 0.2036, 0.2571]], "relaxed_in": "r²SCAN", "starting_structure": "a calculated one from the Open Quantum Materials Database"}, "values": {"r²SCAN_gap_without_the_coupling_eV": 5.58, "r²SCAN_gap_with_the_coupling_eV": 5.57, "valence_top_at": "Γ", "conduction_bottom_at": "Γ", "valence_spin_splitting_meV": 0, "valence_spin_splitting_coefficient_α_eV_Å": "under 0.05", "conduction_spin_splitting_meV": 0, "conduction_spin_splitting_coefficient_α_eV_Å": "under 0.05"}, "ground_state": {"method": "r²SCAN", "program": "dft", "energy_above_hull_meV_per_atom": 47, "magnetic_order": "none"}, "notes_on_the_results": {"notes": ["Without the coupling, neither edge is a threefold level that lies clear of the other bands, so no split-off energy is given.", "Spins at the valence edge: the band's two branches lie within 1 meV of each other. Near Γ they have no splitting that is linear in k, or one with a coefficient under 0.05 eV Å. The fit gives about 0.006, which is too small to be resolved here.", "Spins at the conduction edge: the band's two branches lie within 1 meV of each other. Near Γ they have no splitting that is linear in k, or one with a coefficient under 0.05 eV Å."]}, "run_times": {"this_property": ["r²SCAN+SOC single point with band energies (9 atoms, 75 k-points, with a search for the band edges over many further k-points): 26 s on 16 vCPUs (Intel Xeon)."]}}